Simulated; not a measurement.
{"material": "amorphous Al₇₉Ti₂₁ oxide", "nominal_atomic_percent": {"Al": 30.33, "O": 61.61, "Ti": 8.06}, "how_its_cells_were_made": "The learned potential PET-MAD-S 1.6 cooled 6 melts of about 99 atoms (starting temperature 2800 to 3600 K) at 62 to 79 K/ps, with its pressure corrected to DFT's, to 45% of their starting temperature, and then to 300 K in a few ps. VASP, in r²SCAN+rVV10 without spin, then relaxed each glass's atoms and volume at 0 K. Springs kept the hot anions from pairing. So fast a quench leaves more disorder than a real glass has, and the composition may really crystallise or unmix.", "cell": "Number 2 of 6. One cell's values scatter about the glass's.", "atoms_in_the_cell": {"Al": 30, "O": 61, "Ti": 8}, "structure": {"method": "A learned potential's quench, last relaxed in r²SCAN+rVV10 by our DFT code.", "cubic_cell_side_angstrom": 10.28, "positions_angstrom": {"Al": [[1.68, 9.87, 8.2], [6.93, 8.84, 4.47], [0.37, 2.27, 4.12], [3.81, 8.3, 3.3], [2.36, 5.59, 5.98], [3.0, 9.6, 0.68], [3.8, 8.06, 7.38], [4.94, 6.38, 4.93], [4.19, 3.49, 4.49], [10.27, 4.16, 6.71], [6.09, 2.73, 7.94], [4.62, 0.5, 8.43], [8.99, 8.85, 6.95], [7.28, 10.18, 8.87], [0.85, 7.06, 8.05], [8.5, 7.31, 2.31], [3.91, 3.64, 9.45], [1.21, 2.93, 9.31], [2.71, 2.56, 6.64], [0.41, 5.79, 0.25], [6.41, 2.41, 2.83], [10.16, 10.2, 0.08], [2.33, 0.41, 4.14], [7.92, 9.91, 1.55], [2.18, 5.53, 3.16], [8.23, 7.35, 9.47], [5.37, 1.21, 0.72], [7.76, 1.38, 6.06], [0.59, 9.11, 2.5], [0.12, 1.43, 6.44]], "O": [[4.93, 2.11, 9.46], [5.39, 2.17, 4.27], [4.18, 5.1, 0.2], [1.89, 6.5, 9.47], [7.06, 6.09, 9.24], [5.06, 2.77, 1.72], [0.73, 0.6, 4.86], [6.32, 6.03, 6.31], [7.51, 3.57, 3.59], [9.11, 2.15, 5.19], [9.99, 7.77, 3.25], [0.05, 3.73, 3.12], [4.03, 9.92, 4.27], [0.41, 1.54, 10.01], [8.26, 8.25, 0.69], [2.57, 3.33, 8.27], [1.74, 1.62, 2.87], [1.04, 3.05, 5.73], [5.46, 4.79, 4.38], [2.11, 9.07, 3.33], [4.59, 9.59, 7.02], [1.19, 5.9, 4.63], [6.71, 0.21, 5.11], [8.22, 8.17, 5.44], [3.36, 4.15, 5.88], [1.69, 1.04, 7.26], [0.11, 9.35, 8.76], [9.8, 6.68, 9.19], [1.14, 5.44, 7.22], [9.63, 10.23, 1.91], [1.75, 5.99, 1.53], [7.8, 8.6, 8.25], [4.44, 1.82, 7.09], [9.23, 5.9, 1.4], [6.71, 1.0, 7.63], [3.8, 0.67, 1.44], [4.49, 7.22, 8.78], [2.1, 8.3, 7.53], [3.54, 6.57, 3.64], [3.19, 1.77, 5.04], [5.75, 10.13, 9.77], [3.82, 8.17, 1.39], [9.02, 5.11, 5.87], [8.19, 6.05, 3.69], [10.05, 2.84, 7.88], [3.05, 3.95, 3.17], [1.29, 9.24, 0.83], [9.03, 0.31, 6.84], [10.18, 7.59, 6.58], [7.51, 8.75, 2.85], [6.93, 3.12, 6.31], [6.71, 0.89, 1.91], [8.38, 0.52, 10.1], [5.46, 7.91, 4.27], [3.11, 10.1, 9.25], [5.13, 4.25, 8.2], [2.56, 3.06, 0.37], [3.73, 6.73, 6.23], [7.51, 3.07, 8.98], [8.27, 3.11, 1.25], [0.1, 4.1, 10.07]], "Ti": [[8.94, 2.68, 9.88], [5.74, 5.97, 8.12], [9.61, 6.8, 4.92], [7.22, 4.59, 5.23], [4.86, 0.71, 5.48], [3.11, 2.48, 1.93], [8.84, 4.36, 2.45], [3.3, 6.58, 0.3]]}}, "density": {"method": "The volume that VASP's r²SCAN+rVV10 gave after the learned potential's quench.", "known_error": "It was 4% from the measured density (root mean square) in 45 oxide glasses and dense films.", "g_per_cm3": 3.31}, "thermal_conductivity": {"method": "Calculated by the harmonic theory of Allen and Feldman, in r²SCAN+rVV10 without spin, by our plane-wave PAW DFT code. That relaxed the cell's atoms again at its volume, to 0.003 eV/Å, and found its force constants by perturbation theory, at 500 eV and Γ. They were interpolated to 4×4×4 wavevectors, with the long-ranged forces of the Born charges. A mode's diffusivity sums its couplings to the others by the heat flux, and we gave that sum's delta function a Gaussian's standard deviation of 1.5 meV, which is four spacings of the lower half of the modes. The modes have Bose–Einstein statistics, and the structure is frozen at every temperature. Anharmonicity, the long free paths of sound waves, any electrons' heat and a film's interfaces are left out.", "known_error": "It usually reads low, and it failed its check on films. For about 55 bulk oxide glasses at room temperature, it gave a median 0.8 of the measured value, and 0.65 to 1.1 for eight in ten. About a quarter of those were measured as diffusivities, which we multiplied by our own heat capacities. For 19 oxide and nitride films the median was 0.8 too, but that range was 0.5 to 1.6, and it predicted the changes between one laboratory's films no better than assuming none. In–Zn and In–Ga–Zn oxides read 0.45 to 0.75, and no oxide of Hf or Zr could be checked. Other temperatures are nearly unchecked, and the cold values can be much lower still, as Si₃N₄'s was at 100 K.", "at_300_k_w_per_m_k": 1.44, "along_x_y_and_z_at_300_k_w_per_m_k": [1.5, 1.37, 1.44], "by_temperature_w_per_m_k": {"100 K": 0.559, "150 K": 0.875, "200 K": 1.12, "250 K": 1.3, "300 K": 1.44, "400 K": 1.61, "500 K": 1.71, "600 K": 1.77}}, "dielectric_response": {"method": "Perturbation theory in r²SCAN+rVV10 by our DFT code, on a shifted 2×2×2 mesh, with the ions' part from the harmonic modes at Γ. One soft mode can dominate that part in a cell.", "known_error": "These weren't themselves checked against measurements. In 356 oxide cells both constants were a median 2% above those of a method in VASP, whose static constant erred by about 25% against measured oxides. That one was 1.6 to 1.8 times too high for five of nine films with much La or Zr, and only 0.4 to 0.6 of the four highest measured constants, those of Nb₂O₅, SrTa₂O₆, LaLuO₃ and a bismuth borate.", "electronic_dielectric_constant": 3.32, "static_dielectric_constant": 11.2, "mean_born_charges_e": {"Al": 2.92, "O": -1.99, "Ti": 4.21}}, "run_times": ["r²SCAN+rVV10 relaxation, perturbation theory with a field and Allen–Feldman sums in our DFT code (99 atoms): 770 s on 16 vCPUs (AMD EPYC)."]}